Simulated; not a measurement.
{"formula": "CaMgAgSn2", "space_group": "I-4m2", "property": "relaxed structure and formation energy", "method": {"name": "r²SCAN", "program": "dft", "known_error": "On alloys and other crystals with few anions or none in our tests, it missed measured formation enthalpies by 0.05 eV per atom and volumes by 1.5% on average. Its competing phases and elements may have used any of our builds. Put on one zero, their energies agreed within 0.13 meV per atom in nine of ten, but about one magnetic run in fifty ended in another state."}, "notes": ["A learned potential took the relaxation's first steps, and DFT finished it. No distortion of lower symmetry was looked for, except any that an order of spins or orbitals brings, so the crystal may be unstable against one.", "The values with spin–orbit coupling rest on a further run, with no atom moved. All the others leave it out.", "The hull is built from a list of measured and predicted phases of these elements, in the same method. Most of those were relaxed by a learned potential and then loosely by DFT, which in a few left the potential's cell as it was.", "In our tests the cohesive energies of 22 transition metals missed by 0.4 eV per atom on average, and a compound carries its elements' errors in proportion.", "The states at the Fermi level are averaged over about 0.1 eV.", "The formation energy is relative to fcc Ca, hcp Mg, fcc Ag and grey Sn.", "Our list of phases has no other structure of this formula, so none was compared.", "r²SCAN puts grey tin, the reference for Sn, about 0.1 eV per atom too far below white tin, the metal (against the real difference in Mehl et al., arXiv:2010.07168). So a metal's formation energy can be about 0.1 eV too high for each Sn atom, as our fit to measured intermetallics also finds, with a wide scatter. That changes its energy above the hull only where elemental Sn is a competing phase."], "structure": {"cell": {"a": 4.522, "c": 12.377}, "sites": [["Ca", "2a", 0, 0, 0], ["Mg", "2c", 0, 0.5, 0.25], ["Ag", "2d", 0, 0.5, 0.75], ["Sn", "4e", 0, 0, 0.3879]], "relaxed_in": "r²SCAN", "before_relaxation": {"source": "a calculated one from the Alexandria database", "space_group": "I-4m2", "cell": {"a": 4.541, "c": 12.507}, "sites": [["Ca", "2a", 0, 0, 0], ["Mg", "2c", 0, 0.5, 0.25], ["Ag", "2d", 0, 0.5, 0.75], ["Sn", "4e", 0, 0, 0.388]]}}, "values": {"formation_energy_eV_per_atom": -0.393, "energy_above_hull_meV_per_atom": 25, "cohesive_energy_eV_per_atom": 3.03, "band_gap_eV": 0.0, "states_at_fermi_level_per_eV_per_atom": 0.21, "unenhanced_sommerfeld_coefficient_mJ_per_K2_per_mol_of_atoms": 0.49, "density_g_per_cm3": 5.38, "volume_Å3_per_atom": 25.3, "magnetic_order": "none", "formation_energy_with_spin_orbit_eV_per_atom": -0.395, "band_gap_with_spin_orbit_eV": 0.0, "states_at_fermi_level_with_spin_orbit_per_eV_per_atom": 0.21, "dimensions_of_bonding": 3, "is_polar": false, "nearest_neighbours_Å": {"Sn–Sn": 2.77, "Ag–Sn": 2.83, "Mg–Sn": 2.83, "Ca–Sn": 3.49}, "neighbours": {"Ca": "8 Sn at 3.49 Å, 4 Mg at 3.83 Å and 4 Ag at 3.83 Å", "Mg": "4 Sn at 2.83 Å, 4 Ag at 3.20 Å and 4 Ca at 3.83 Å", "Ag": "4 Sn at 2.83 Å, 4 Mg at 3.20 Å and 4 Ca at 3.83 Å", "Sn": "1 Sn at 2.77 Å, 2 Mg at 2.83 Å, 2 Ag at 2.83 Å and 4 Ca at 3.49 Å"}, "lowest_mixture_of_other_formulas": [{"formula": "CaAgSn", "space_group": "P-6m2", "share_of_atoms": 0.4, "formation_energy_eV_per_atom": -0.564, "structure_is_by_analogy": true}, {"formula": "CaSn2", "space_group": "R-3m", "share_of_atoms": 0.2, "formation_energy_eV_per_atom": -0.548, "structure_is_by_analogy": true}, {"formula": "Mg2Sn", "space_group": "Fm-3m", "share_of_atoms": 0.2, "formation_energy_eV_per_atom": -0.26, "structure_is_from": "the Materials Project"}, {"formula": "MgAgSn", "space_group": "F-43m", "share_of_atoms": 0.2, "formation_energy_eV_per_atom": -0.153, "structure_is_by_analogy": true}], "energy_above_that_mixture_meV_per_atom": 25}, "notes_on_the_results": {"notes": ["No moments survive from a start with parallel spins."]}, "run_times": {"relaxation_and_ground_state": ["The learned potential PET-MAD, first guess at the structure, which DFT may not use (5 atoms): 13 s on 4 vCPUs (AMD EPYC).", "r²SCAN single point, 4 runs (5 atoms): from 5 s (243 k-points, light settings) to 11 s (800 k-points) on 4 vCPUs (AMD EPYC), summing to 30 s.", "r²SCAN relaxation (5 atoms, 288 k-points, 6 steps): 15 s on 4 vCPUs (AMD EPYC).", "r²SCAN relaxation (5 atoms, 800 k-points, 5 steps): 12 s on 16 vCPUs (AMD EPYC).", "r²SCAN single point with band energies (5 atoms, 400 k-points, bands at 172 k-points): 18 s on 4 vCPUs (AMD EPYC).", "r²SCAN single point with density of states (5 atoms, 147 k-points, 1,176-point k-mesh for the density of states): 12 s on 4 vCPUs (AMD EPYC).", "r²SCAN+SOC single point with density of states (5 atoms, 147 k-points, 1,176-point k-mesh for the density of states): 13 s on 16 vCPUs (AMD EPYC).", "Together these used 13 vCPU-minutes."]}}